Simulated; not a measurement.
{"formula": "Co4PdPt5", "space_group": "P4/mmm", "property": "magnetic ground state among collinear orders", "method": {"name": "r²SCAN", "program": "dft", "known_error": "On metals of V to Ni other than oxides and halides in our tests, it told rightly whether a magnet has a net moment or is an antiferromagnet in 82 of 96, made strong magnets' net moments 14% too large on average, and gave moments to 13 of 22 that have no magnetic order. Its competing phases and elements may have used any of our builds. Put on one zero, their energies agreed within 0.13 meV per atom in nine of ten, but about one magnetic run in fifty ended in another state."}, "notes": ["The moments are spins alone, and a site's is that within a sphere whose radius is about 0.4 of its atom's shortest bond.", "A label such as Co1 counts that element's sites, in the structure's order.", "The values with spin–orbit coupling rest on a further run, with no atom moved and the spins started along c. All the others leave it out.", "Moments that are too large can reverse the polarisation's sign, as they do in iron.", "r²SCAN puts the magnetic metals Cr, Fe and Co too low in energy beside many of their compounds, so one that has been made can seem unstable, most of all where that element is among its competing phases.", "In our tests r²SCAN made most magnetic metals' net moments too large, a few by over half. A weak moment can be several times too large, and even a large one may not be real."], "caution": "Some of these results are doubtful; see the notes after them.", "values": {"magnetic_order": "ferromagnetic", "kind_of_order_is_decided_in_this_method": true, "net_moment_μB_per_formula_unit": 10.43, "magnetisation_T": 0.89, "site_moments_μB": {"Co1": 2.23, "Co2": 2.21, "Pd": 0.21, "Pt1": 0.4, "Pt2": 0.36, "Pt3": 0.41}, "spin_polarisation_at_fermi_level_percent": -55, "with_spin_orbit": {"sizes_of_spin_moments_μB": {"Co": 2.21, "Pd": 0.2, "Pt": 0.38}, "net_spin_moment_μB_per_formula_unit": 10.35}, "without_it_on_the_same_k_points": {"sizes_of_spin_moments_μB": {"Co": 2.22, "Pd": 0.24, "Pt": 0.39}, "net_spin_moment_μB_per_formula_unit": 10.5}, "list_of_orders": [{"order": "parallel spins", "energy_meV_per_magnetic_atom": 0}, {"order": "spins opposed in none of the Co1–Co1 pairs at 2.69 Å, none of the Co2–Co2 pairs at 3.71 Å, none of the Co1–Co2 pairs at 3.71 Å and all of the Co1–Co1 pairs at 7.75 Å", "energy_meV_per_magnetic_atom": 6.8}, {"order": "spins opposed in none of the Co1–Co1 pairs at 2.69 Å, all of the Co2–Co2 pairs at 3.71 Å, none of the Co1–Co2 pairs at 3.71 Å and none of the Co1–Co1 pairs at 7.75 Å", "energy_meV_per_magnetic_atom": 18.7}, {"order": "spins opposed in all of the Co1–Co1 pairs at 2.69 Å, all of the Co2–Co2 pairs at 3.71 Å, all of the Co1–Co2 pairs at 3.71 Å and none of the Co1–Co1 pairs at 7.75 Å", "energy_meV_per_magnetic_atom": 144}]}, "structure": {"cell": {"a": 2.693, "c": 18.889}, "sites": [["Co", "2g", 0, 0, 0.2052], ["Co", "2g", 0, 0, 0.4019], ["Pd", "1a", 0, 0, 0], ["Pt", "1d", 0.5, 0.5, 0.5], ["Pt", "2h", 0.5, 0.5, 0.1107], ["Pt", "2h", 0.5, 0.5, 0.3043]], "relaxed_in": "r²SCAN", "starting_structure": "a calculated one from the Alexandria database"}, "ground_state": {"method": "r²SCAN", "program": "dft", "energy_above_hull_meV_per_atom": 1}, "notes_on_the_results": {"notes": ["By their coarse meshes of k-points, the list's energies can be several meV off.", "The polarisation is averaged over about 0.1 eV, and is negative since it favours the minority spin.", "This is the lowest state found from 27 collinear starts. The list's distances and energies, per Co, are from rougher runs with fewer k-points, on the structure relaxed from parallel spins. With the full k-points, and relaxed only where that promised a gain, the best other state lies 7.5 meV per Co higher. The list leaves out further states, from +25 up."]}}